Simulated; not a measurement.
{"material": "Fm-3m Co₂MnSi(110) on Pm-3m VIr₃(110)", "family": "joints between two conductors", "design": {"substrate": "VIr3", "film": "Co2MnSi", "fit": 1}, "method": "One abrupt interface between two stoichiometric slabs in vacuum, at 0 K, with the film strained to the substrate. Indices are on the axes of each space group's standard setting. Each crystal was relaxed beforehand in r²SCAN+rVV10 in VASP. The learned potential PET-MAD ranked its faces and endings, and with D3 chose the arrangement, and but for magnetic metals and some other magnets set the film's thinning and inner displacements and each slab's far face, which DFT holds as they are. r²SCAN+rVV10 in our DFT code (PAW, 480 eV, dipole correction) relaxed up to 6 Å on each side of the interface, and the same atoms of each slab alone, for up to three pairs of endings. The values are those of the pair with the highest work of separation less the cost of its two cuts, which is the potential's less what the bare slabs gain in DFT.", "check_against_measurements": {"summary": "The works were compared with published values for 30 pairs. The 6 pairs of solid elements, whose values rest on estimated surface energies, were 0.27 J/m² off (root mean square), but the 24 of a metal on a carbide, nitride or boride, mostly measured as liquid drops and then raised by 28% (the median by which the solid metals' calculated surface energies exceed their liquids' measured surface tensions), were 1.3 J/m² too high on average, and their differences hardly beat predicting none (1.15 against 1.26 J/m²). The work functions of 41 faces, nearly all of elements, were 0.31 eV off, and 0.11 eV too low on average. Works between other compounds, and the distance, are unchecked. About a fifth of the library was added after this comparison: most of its magnets, ordered alloys and semimetals, every crystal of over 24 atoms, and those with Pr, Nd or a noble gas.", "properties": {"work of separation": {"bar": "missed, with an error in a change of 1.18 J/m², against a bar of 0.45 and 1.44 for predicting no change", "least_change_taken_as_resolved": "1.45 J/m²"}, "contact potential": {"bar": "missed, with an error in a change of 0.41 eV, against a bar of 0.30 and 0.82 for predicting no change", "least_change_taken_as_resolved": "0.45 eV"}}}, "warnings": ["Nothing tests how far the two crystals would react in time, or whether this interface could be grown. Other faces, endings or oxygen contents can give very different values."], "substrate": {"formula": "VIr3", "space_group": "Pm-3m", "lattice_lengths_A": [3.8, 3.8, 3.8], "face": "(110)", "cells_in_the_ending": 1, "outer_planes_before_relaxing": "Ir₂, VIr at 1.3 Å, Ir₂ at 2.7 Å", "on_the_relaxed_bare_face": "each element's outermost atom lies at a depth of 0.0 Å for Ir and 1.1 Å for V", "bare_work_function_eV": 4.71}, "film": {"formula": "Co2MnSi", "space_group": "Fm-3m", "lattice_lengths_A": [5.573, 5.573, 5.573], "face": "(110)", "cells_in_the_ending": 1, "outer_planes_before_relaxing": "Co₂MnSi, Co₂MnSi at 2.0 Å", "on_the_relaxed_bare_face": "each element's outermost atom lies at a depth of 0.0 Å for Mn, 0.2 Å for Co and 0.2 Å for Si", "note": "The lattice lengths are the unstrained crystal's, and the bare levels the strained film's.", "bare_work_function_eV": 4.75}, "fit": "1 cell of Co₂MnSi(110) on 1 of VIr₃(110), with [1-10] along [001], in 20.4 Å² and 44 atoms; the film is strained by −3.6% and −3.6% in the plane and +3.9% along its normal", "values": {"work_of_separation_J_per_m2": 5.13, "shortest_distance_across_A": 2.45, "contact_potential_eV": 0.04}, "standard_errors": {}, "definitions": {"work_of_separation_J_per_m2": "The energy to part the interface into two relaxed slabs, with the film still strained.", "shortest_distance_across_A": "The shortest distance between an atom of the substrate and one of the film.", "contact_potential_eV": "The film's work function less the substrate's, on the bare faces that join."}, "search": ["the learned potential PET-MAD, with D3's dispersion, relaxed 32 placings of 2 pairs of endings, and has a work of separation of 5.26 J/m² for this one", "VIr₃ ends, before relaxing and in one cell of its face, in Ir₂, VIr at 1.3 Å, Ir₂ at 2.7 Å", "Co₂MnSi ends, before relaxing and in one cell of its face, in Co₂MnSi, Co₂MnSi at 2.0 Å", "the potential has no spin, and was given Ni in place of Co", "in the search, ferromagnetic Co₂MnSi kept its bulk's structure throughout"], "other_endings": ["in the same DFT with VIr₃ ending in VIr, Ir₂ at 1.3 Å, VIr at 2.7 Å, which ranks 0.86 J/m² behind: contact potential +0.43 eV and work of separation 4.26 J/m², with a bare work function of 4.32 eV for VIr₃ and Si–Ir nearest across (its joined cell's furthest atom, of Co, moved 0.30 Å)"], "bonding": "shortest distance across 2.45 Å (Mn–Ir, the film's atom first); contacts within 1.17 times their covalent radii and 0.7 Å of both atoms' shortest: Mn–Ir 9.8 per nm² at 2.45 Å, Si–Ir 9.8 per nm² at 2.46 Å, Co–Ir 19.6 per nm² at 2.74 Å", "structure": {"cell_A": [[3.8, 0.0, 0.0], [0.0, 5.374, 0.0], [0.0, 0.0, 38.4]], "symbols": "V Ir Ir Ir V Ir Ir Ir V Ir Ir Ir V Ir Ir Ir V Ir Ir Ir Co Co Mn Si Co Co Mn Si Co Co Mn Si Co Co Mn Si Co Co Mn Si Co Co Mn Si", "substrate_atoms": 20, "positions_from_the_learned_potential_A": [[0.0, 2.69, 7.21], [3.8, 5.37, 7.12], [1.9, 4.02, 8.25], [1.9, 1.35, 8.25], [0.0, 0.0, 9.68], [3.8, 2.69, 9.67], [1.9, 1.34, 11.01], [1.9, 4.03, 11.01], [0.0, 2.69, 12.36], [0.0, 0.0, 12.36], [1.9, 4.03, 13.7], [1.9, 1.34, 13.7], [0.0, 5.37, 15.11], [0.0, 2.69, 15.05], [1.9, 1.34, 16.37], [1.9, 4.04, 16.37], [0.0, 2.69, 17.79], [0.0, 0.0, 17.72], [1.9, 4.02, 19.04], [1.9, 1.36, 19.04], [1.9, 4.03, 31.28], [1.9, 1.34, 31.28], [0.0, 5.37, 31.28], [0.0, 2.69, 31.28], [0.0, 1.34, 29.23], [0.0, 4.03, 29.23], [1.9, 2.69, 29.23], [1.9, 5.37, 29.23], [1.9, 4.03, 27.18], [1.9, 1.34, 27.18], [0.0, 5.37, 27.18], [0.0, 2.69, 27.18], [0.0, 1.34, 25.14], [0.0, 4.03, 25.14], [1.9, 2.69, 25.14], [1.9, 5.37, 25.14], [1.9, 4.03, 23.09], [1.9, 1.34, 23.09], [0.0, 5.37, 23.09], [0.0, 2.69, 23.09], [0.0, 1.34, 21.04], [0.0, 4.03, 21.04], [1.9, 2.69, 21.04], [1.9, 5.37, 21.04]], "relaxed_positions_A": [[0.0, 2.69, 7.21], [3.8, 5.37, 7.12], [1.9, 4.02, 8.25], [1.9, 1.35, 8.25], [0.0, 0.0, 9.68], [3.8, 2.69, 9.67], [1.9, 1.34, 11.01], [1.9, 4.03, 11.01], [0.0, 2.69, 12.36], [0.0, 0.0, 12.36], [1.9, 4.03, 13.7], [1.9, 1.34, 13.7], [0.0, 5.37, 15.12], [-0.0, 2.69, 15.02], [1.9, 1.34, 16.37], [1.9, 4.03, 16.37], [0.0, 2.69, 17.87], [0.0, 0.0, 17.69], [1.9, 4.04, 19.02], [1.9, 1.34, 19.02], [1.9, 4.03, 31.14], [1.9, 1.34, 31.14], [0.0, 5.37, 31.14], [0.0, 2.69, 31.14], [0.0, 1.34, 29.09], [0.0, 4.03, 29.09], [1.9, 2.69, 29.09], [1.9, 5.37, 29.09], [1.9, 4.03, 27.04], [1.9, 1.34, 27.04], [0.0, 5.37, 27.04], [0.0, 2.69, 27.04], [-0.0, 1.33, 25.02], [-0.0, 4.04, 25.02], [1.9, 2.69, 25.05], [1.9, 5.37, 25.04], [1.9, 4.02, 23.05], [1.9, 1.36, 23.05], [-0.0, 5.37, 22.99], [-0.0, 2.69, 22.98], [-0.0, 1.35, 20.99], [-0.0, 4.03, 20.99], [1.9, 2.69, 21.07], [1.9, 5.37, 21.08]], "largest_force_eV_per_A": 0.031}, "run_times": ["structure search with the learned potential PET-MAD and D3 (44 atoms): 123 s on 16 vCPUs (Intel Xeon).", "r²SCAN+rVV10 relaxation of a slab in our DFT code, 5 runs (20 to 44 atoms): 95 to 1,239 s each on 16 vCPUs (AMD EPYC, Intel Xeon).", "r²SCAN+rVV10 single point of a slab in our DFT code, 5 runs (20 to 44 atoms): 14 to 437 s each on 16 vCPUs (AMD EPYC, Intel Xeon)."]}